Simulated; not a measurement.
{"formula": "Pd6CuZn5", "space_group": "Cmmm", "property": "Bader charges", "method": {"name": "r²SCAN, with Bader's analysis of the density", "program": "our DFT code", "known_error": "In our tests on over 100 crystals, our DFT code's and VASP's mean charges of an element differed by 0.01 e in the median, and by about 0.3 e at most, in perchlorates, where our DFT code's match a calculation with all the electrons."}, "notes": ["A Bader charge is not an oxidation state: in a salt it's usually smaller, and in an alloy it also counts how the atoms share the space.", "Our own script averages the atoms' charges, and gives any maximum of the density on a bond between two like atoms of a non-metal or metalloid to those atoms.", "Electrons between the atoms, as in an electride, count as an atom's unless the density has a maximum there."], "values": {"mean_charges_e": {"Pd": -0.44, "Cu": 0.19, "Zn": 0.48}, "mean_basin_volumes_Å3": {"Pd": 16.4, "Cu": 11.4, "Zn": 11.1}}, "structure": {"cell": {"a": 4.091, "b": 12.274, "c": 6.593}, "sites": [["Pd", "4k", 0, 0, 0.2541], ["Pd", "8n", 0, 0.3328, 0.2485], ["Cu", "2b", 0.5, 0, 0], ["Zn", "2c", 0.5, 0, 0.5], ["Zn", "4i", 0, 0.1621, 0], ["Zn", "4j", 0, 0.1674, 0.5]], "relaxed_in": "r²SCAN", "starting_structure": "a calculated one from the Alexandria database"}, "ground_state": {"method": "r²SCAN", "program": "our DFT code", "energy_above_hull_meV_per_atom": 0, "magnetic_order": "none"}, "run_times": {"this_property": ["Our DFT code, r²SCAN single point with Bader charges (12 atoms, 540 k-points): 57 s on 4 vCPUs (AMD EPYC)."]}}